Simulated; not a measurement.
{"formula": "KB3O5", "space_group": "P2_1/c", "property": "relaxed structure and ground state", "method": {"name": "BEEF-vdW", "program": "VASP 6.6.1", "in_general": "The crystal is relaxed with density functional theory in VASP, a plane-wave PAW code, using BEEF-vdW, a nonlocal van der Waals functional that was trained on molecules, solids and surfaces, with spin. DFT starts from a learned potential's guess (PET-MAD or PET-OMat) where that lies near the starting structure, and from the starting structure too where the guess goes far. A few collinear magnetic orders are tried wherever a moment survives, and the relaxation keeps the starting symmetry unless such an order lowers it. All this is at 0 K, for perfectly ordered crystals, without zero-point energy, spin–orbit coupling or a Hubbard U. VASP gives the energies, forces and stresses, and our own optimiser moves the atoms and the cell, with the stress corrected for the finite cutoff."}, "structure": {"cell": {"a": 9.497, "b": 6.734, "c": 21.344, "beta": 94.35}, "sites": [["K", "4e", 0.0704, 0.0386, 0.2615], ["K", "4e", 0.23, 0.7044, 0.5394], ["K", "4e", 0.4028, 0.6893, 0.3847], ["B", "4e", 0.0201, 0.2043, 0.1119], ["B", "4e", 0.1032, 0.1383, 0.9003], ["B", "4e", 0.142, 0.0079, 0.4209], ["B", "4e", 0.2049, 0.0781, 0.6672], ["B", "4e", 0.2574, 0.2422, 0.5705], ["B", "4e", 0.327, 0.25, 0.9621], ["B", "4e", 0.3567, 0.6987, 0.2158], ["B", "4e", 0.4157, 0.0143, 0.2779], ["B", "4e", 0.4813, 0.2128, 0.3707], ["O", "4e", 0.0173, 0.0004, 0.8697], ["O", "4e", 0.0577, 0.1617, 0.3939], ["O", "4e", 0.0854, 0.1939, 0.6691], ["O", "4e", 0.107, 0.6875, 0.9133], ["O", "4e", 0.1221, 0.1893, 0.0628], ["O", "4e", 0.2259, 0.9251, 0.7082], ["O", "4e", 0.2275, 0.0954, 0.9334], ["O", "4e", 0.265, 0.0478, 0.456], ["O", "4e", 0.301, 0.1227, 0.6223], ["O", "4e", 0.3242, 0.8674, 0.2566], ["O", "4e", 0.3575, 0.2108, 0.0299], ["O", "4e", 0.3805, 0.0989, 0.3352], ["O", "4e", 0.397, 0.7295, 0.6542], ["O", "4e", 0.4601, 0.2322, 0.931], ["O", "4e", 0.4685, 0.5753, 0.2499]], "relaxed_in": "BEEF-vdW", "starting_structure": "one from the Crystallography Open Database (Filatov et al., 2004), in which we moved two misplaced O atoms to complete its borate groups", "before_relaxation": {"space_group": "P2_1/c", "cell": {"a": 9.319, "b": 6.648, "c": 21.094, "beta": 94.38}, "sites": [["K", "4e", 0.0681, 0.0364, 0.2601], ["K", "4e", 0.2305, 0.6987, 0.5378], ["K", "4e", 0.4034, 0.6857, 0.3836], ["B", "4e", 0.0176, 0.2026, 0.112], ["B", "4e", 0.106, 0.1423, 0.9003], ["B", "4e", 0.1471, 0.0038, 0.4208], ["B", "4e", 0.2006, 0.0729, 0.6672], ["B", "4e", 0.255, 0.2394, 0.5708], ["B", "4e", 0.3315, 0.2496, 0.9634], ["B", "4e", 0.3526, 0.7031, 0.2159], ["B", "4e", 0.4161, 0.0157, 0.279], ["B", "4e", 0.4854, 0.2147, 0.3722], ["O", "4e", 0.0178, 0.0047, 0.8698], ["O", "4e", 0.0616, 0.157, 0.3927], ["O", "4e", 0.0824, 0.194, 0.6693], ["O", "4e", 0.1127, 0.6931, 0.9129], ["O", "4e", 0.1206, 0.1919, 0.0627], ["O", "4e", 0.2214, 0.916, 0.7075], ["O", "4e", 0.2298, 0.0962, 0.9343], ["O", "4e", 0.2695, 0.0461, 0.4576], ["O", "4e", 0.2992, 0.1155, 0.6224], ["O", "4e", 0.3292, 0.8743, 0.2507], ["O", "4e", 0.36, 0.2093, 0.0316], ["O", "4e", 0.3835, 0.098, 0.3376], ["O", "4e", 0.3934, 0.7232, 0.6542], ["O", "4e", 0.4656, 0.2299, 0.9328], ["O", "4e", 0.4668, 0.5771, 0.2489]]}}, "values": {"volume_Å3_per_atom": 12.6, "density_g_per_cm3": 2.22, "formation_energy_eV_per_atom": -2.412, "band_gap_eV": 5.16, "least_direct_gap_eV": 5.16, "magnetic_order": "none"}, "notes_on_the_results": {"notes": ["Relaxed KB₃O₅: space group P2_1/c, 108 atoms in the primitive cell, 12.60 Å³ per atom, 2.22 g/cm³", "Neighbours: K1 has 7 O at 2.68 to 3.26 Å [2 more O at 3.57 to 3.67 Å]. K2 and K3 have 10 O at 2.79 to 3.54 Å [more O from 3.85 Å]. B1, B6 and B7 have 4 O at 1.48 to 1.50 Å. B2, B3, B4, B5, B8 and B9 have 3 O at 1.35 to 1.42 Å. O1 and O13 have 2 B at 1.37 to 1.48 Å (123 to 131° apart) and 2 K (1 at 2.82 to 2.87 and 1 at 3.44 to 3.54 Å). O2, O4, O7, O8, O9, O11, O12 and O14 have 2 B at 1.36 to 1.50 Å (119 to 135° apart) and 2 K at 2.79 to 3.37 Å. O3 has 2 B at 1.38 and 1.49 Å (122° apart) and 2 K at 2.68 Å. O5, O6 and O15 have 2 B at 1.35 to 1.49 Å (122 to 125° apart) and 1 K at 2.90 to 3.09 Å. O10 has 2 B at 1.37 and 1.48 Å (126° apart) and 2 K at 2.68 and 3.03 Å. The shortest K–B distance is 3.17 Å and K–K 3.64 Å.", "DFT ends in this structure both from the starting structure and from a learned potential's guess.", "Formation energy: −2.412 eV per atom, from bcc K (space group Im-3m), α-rhombohedral B (space group R-3m) and O₂ molecules.", "Magnetism: no moments survive from a start with parallel spins.", "Band gap (BEEF-vdW): 5.16 eV, direct, at Γ."]}, "run_times": {"this_calculation": ["The learned potential PET-MAD, first guess at the structure, which DFT may not use (108 atoms): 45 s on 4 vCPUs (AMD EPYC).", "VASP, BEEF-vdW single point, 3 runs (108 atoms): from 19 min (6 k-points, spin-polarised, light settings) to 48 min (18 k-points) on 32 vCPUs (AMD EPYC), summing to 91 min.", "The learned potential PET-OMat, finite-difference Hessian to precondition DFT's relaxation, 2 runs (108 atoms): 99 s to 1.8 min each on 4 vCPUs (AMD EPYC).", "VASP, BEEF-vdW relaxation, 2 runs (108 atoms): 2.2 h (6 k-points, 5 steps) and 2.9 h (4 k-points, 9 steps) on 32 vCPUs (AMD EPYC).", "VASP, BEEF-vdW single point with band energies (108 atoms, 8 k-points, bands at 59 k-points): 3.7 h on 32 vCPUs (AMD EPYC).", "Together these used 331 vCPU-hours."]}}